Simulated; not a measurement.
{"formula": "FrIn(SeO4)2", "space_group": "P-3", "property": "electric field gradients and quadrupole couplings", "method": {"name": "r²SCAN", "program": "dft", "known_error": "In our tests on 74 crystals, 83 quadrupole couplings of various elements lay typically 10% from the measured ones, and within 25% four times in five, though small ones can be far off."}, "notes": ["The gradients are for atoms at rest. Vzz is the tensor's principal value of largest size. A coupling is the size of eQVzz/h, for the isotope's tabulated quadrupole moment Q (Stone, IAEA, INDC(NDS)-0833, 2021). A site's number counts its element's sites in the structure's order.", "Spin–orbit coupling is left out, which can move the gradients at and beside In. In our tests it moved some heavy elements' by next to nothing, and Bi's in Bi₂Se₃ by over half.", "We haven't compared a gradient at Fr with measurement, so the known error doesn't cover it.", "The remaining notes are on the crystal's structure and ground state.", "Nearly all the compounds of Fr from which the hull is built are copies of like elements' compounds, so a missing competing phase is likelier than usual.", "The gap in r²SCAN is typically 20 to 30% too narrow, by our tests."], "structure": {"cell": {"a": 5.169, "c": 9.37}, "sites": [["Fr", "1a", 0, 0, 0], ["In", "1b", 0, 0, 0.5], ["Se", "2d", "1/3", "2/3", 0.3044], ["O", "2d", "1/3", "2/3", 0.1316], ["O", "6g", 0.0447, 0.352, 0.3624]], "relaxed_in": "r²SCAN", "starting_structure": "a guess, made by putting other elements into another crystal's structure, with its cell estimated from like compounds, by learned potentials and a fit to DFT's volumes"}, "values": {"sites": {"Fr": {"Vzz_1e21_V_per_m2": 14.1, "asymmetry": 0.0}, "In": {"Vzz_1e21_V_per_m2": -1.67, "asymmetry": 0.0, "Vzz_axis": "along c", "isotope": "115In", "quadrupole_coupling_size_MHz": 31.1, "highest_NQR_line_MHz": 5.18}, "Se": {"Vzz_1e21_V_per_m2": -6.17, "asymmetry": 0.0}, "O1": {"Vzz_1e21_V_per_m2": 18.0, "asymmetry": 0.0, "isotope": "17O", "quadrupole_coupling_size_MHz": 11.1, "highest_NQR_line_MHz": 3.34}, "O2": {"Vzz_1e21_V_per_m2": 17.5, "asymmetry": 0.24, "isotope": "17O", "quadrupole_coupling_size_MHz": 10.9, "highest_NQR_line_MHz": 3.22}}}, "ground_state": {"method": "r²SCAN", "program": "dft", "energy_above_hull_meV_per_atom": 0, "magnetic_order": "none"}, "notes_on_the_results": {"notes": ["By Löwdin's projections, In's p orbital along the axis of Vzz holds 0.39 electrons, and the two across it 0.36 each on average. These counts move charge from anions to cations, so they compare only between sites with like neighbours, and to about 0.03 electron. In our tests an imbalance of under 0.2 electron followed the gradient poorly."]}, "run_times": {"this_property": ["r²SCAN single point with electric field gradients (12 atoms, 196 k-points): 25 s on 4 vCPUs (Intel Xeon).", "r²SCAN single point (12 atoms, 196 k-points): 28 s on 4 vCPUs (Intel Xeon).", "Together these used 3.5 vCPU-minutes."]}}